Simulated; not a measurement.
{"formula": "MgMoO4", "space_group": "C2/m", "property": "relaxed structure and ground state", "method": {"name": "r²SCAN", "program": "ABINIT 10.8.3", "in_general": "The crystal is relaxed with density functional theory in ABINIT, a plane-wave PAW code, using r²SCAN, a meta-GGA functional, with spin. DFT starts from a learned potential's guess (PET-MAD or PET-OMat) where that lies near the starting structure, and from the starting structure too where the guess goes far. A few collinear magnetic orders are tried wherever a moment survives, and the relaxation keeps the starting symmetry unless such an order lowers it. All this is at 0 K, for perfectly ordered crystals, without zero-point energy, spin–orbit coupling, a Hubbard U or long-range dispersion forces. ABINIT's PAW files are the JTH set, which was made with PBE.", "caveats": ["With this program's PAW files, the formation energies of some oxides, nitrides and fluorides lay 0.04 to 0.07 eV per atom from another program's in tests."]}, "structure": {"cell": {"a": 10.302, "b": 9.285, "c": 7.049, "beta": 107.15}, "sites": [["Mg", "4g", 0, 0.1791, 0], ["Mg", "4i", 0.201, 0, 0.3581], ["Mo", "4h", 0, 0.2497, 0.5], ["Mo", "4i", 0.2699, 0, 0.9056], ["O", "4i", 0.1407, 0, 0.0394], ["O", "4i", 0.2, 0, 0.646], ["O", "8j", 0.0418, 0.1527, 0.304], ["O", "8j", 0.1342, 0.3443, 0.0275], ["O", "8j", 0.1417, 0.3555, 0.6084]], "relaxed_in": "r²SCAN", "starting_structure": "a measured one from the Crystallography Open Database", "before_relaxation": {"space_group": "C2/m", "cell": {"a": 10.157, "b": 9.246, "c": 7.03, "beta": 105.9}, "sites": [["Mg", "4g", 0, 0.1766, 0], ["Mg", "4i", 0.1986, 0, 0.3593], ["Mo", "4h", 0, 0.2534, 0.5], ["Mo", "4i", 0.2712, 0, 0.9047], ["O", "4i", 0.1393, 0, 0.0383], ["O", "4i", 0.2003, 0, 0.6318], ["O", "8j", 0.0387, 0.1513, 0.3036], ["O", "8j", 0.1309, 0.3482, 0.0225], ["O", "8j", 0.1342, 0.3573, 0.6113]]}}, "values": {"volume_Å3_per_atom": 13.42, "density_g_per_cm3": 3.8, "formation_energy_eV_per_atom": -2.482, "band_gap_eV": 4.11, "least_direct_gap_eV": 4.14, "magnetic_order": "none"}, "measured": ["Measured at 293 K: a = 10.157 Å, b = 9.246 Å, c = 7.030 Å and β = 105.90° (Gemmi et al., Journal of Applied Crystallography, 2015; COD 2300504). The relaxed volume is 1.5% larger. In the measured cell, the relaxed fractional coordinates put every atom within 0.11 Å of its measured place."], "notes_on_the_results": {"notes": ["Relaxed MgMoO₄: space group C2/m, 24 atoms in the primitive cell, 13.42 Å³ per atom, 3.80 g/cm³", "Neighbours: Mg1 and Mg2 have 6 O at 2.03 to 2.17 Å [MgO₆ octahedron, angles 80 to 99°]. Mo1 and Mo2 have 4 O at 1.74 to 1.84 Å [MoO₄ tetrahedron, angles 105 to 120°]. O1 has 1 Mo at 1.84 Å and 3 Mg (1 at 2.15 and 2 at 2.17 Å). O2, O4 and O5 have 1 Mo at 1.74 to 1.76 Å and 1 Mg at 2.03 to 2.06 Å. O3 has 1 Mo at 1.80 Å and 2 Mg at 2.07 and 2.12 Å. The shortest Mg–Mg distance is 3.22 Å and Mg–Mo 3.45 Å.", "Formation energy: −2.482 eV per atom, from hcp Mg (space group P6_3/mmc), bcc Mo (space group Im-3m) and O₂ molecules.", "Magnetism: no moments survive from a start with parallel spins.", "Band gap (r²SCAN): 4.11 eV, indirect, from the zone-boundary point k = (1, 0, 0) to Γ. The least direct gap is 4.14 eV, at Γ. Here k is in the reciprocal axes of the conventional cell."]}, "run_times": {"this_calculation": ["ABINIT, r²SCAN single point, 2 runs (24 atoms): 9.7 min (75 k-points) and 10 min (18 k-points, spin-polarised, light settings) on 16 vCPUs.", "The learned potential PET-OMat, finite-difference Hessian to precondition DFT's relaxation (24 atoms): 16 s on 4 vCPUs (Intel Xeon).", "ABINIT, r²SCAN relaxation (24 atoms, 18 k-points, 4 steps): 14 min on 16 vCPUs (Intel Xeon).", "ABINIT, r²SCAN single point with band energies (24 atoms, 36 k-points, bands at 131 k-points): 16 min on 16 vCPUs (Intel Xeon).", "Together these used 13 vCPU-hours."]}}